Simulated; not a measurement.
{"formula": "Y5Ir2Te2", "space_group": "Cmce", "property": "Mössbauer parameters", "of": {"nucleus": "193Ir"}, "method": {"name": "r²SCAN+rVV10", "program": "dft", "known_error": "These runs use the DFT code's usual PAW data, as the ground state did."}, "notes": ["The hyperfine field rests on the calculated magnetic order, leaves out its orbital and dipolar parts, which can be as large, and isn't given as a value. It has hardly been tested at this nucleus, and may be several times off.", "Spin–orbit coupling is left out, which can move the gradients at and beside Ir and Te. In our tests it moved some heavy elements' by next to nothing, and Bi's in Bi₂Se₃ by over half.", "The gradients are those of the magnetic state, whose order, uneven filling of the orbitals or slight distortion can give a site a gradient or an asymmetry that the structure's symmetry forbids."], "caution": "The crystal's structure or ground state is in some doubt; see the notes after the results.", "values": {"sites": {"Ir": {"isomer_shift_mm_per_s": 2.17, "quadrupole_splitting_mm_per_s": 2.05, "Vzz_1e21_V_per_m2": 13.1, "asymmetry": 0.32, "Vzz_axis": "at 86° to its shortest bond (to Y)", "contact_hyperfine_field_T": null}}}, "structure": {"cell": {"a": 15.602, "b": 7.735, "c": 7.708}, "sites": [["Y", "4a", 0, 0, 0], ["Y", "16g", 0.1175, 0.1603, 0.3412], ["Ir", "8f", 0, 0.139, 0.6379], ["Te", "8d", 0.2092, 0, 0]], "relaxed_in": "r²SCAN+rVV10", "starting_structure": "a calculated one from the Alexandria database"}, "ground_state": {"method": "r²SCAN+rVV10", "program": "dft", "energy_above_hull_meV_per_atom": 12, "magnetic_order": "ferromagnetic", "kind_of_order_is_decided_in_this_method": false}, "notes_on_the_results": {"notes": ["The parameters are for atoms at rest. Velocities are for the γ ray of 73 keV. The splitting has the sign of eQVzz, for the ground level's tabulated quadrupole moment Q of +751 mb (Stone, IAEA, INDC(NDS)-0833, 2021).", "At Ir the calculation gives a contact hyperfine field of −16.4 T, counted as positive along the crystal's net spin moment.", "By Löwdin's projections in the DFT code, Ir's d orbitals hold 8.14 electrons, and dxy + dx²−y² − (dxz + dyz)/2 − dz² is 0.00, with z along the axis of Vzz. These counts move charge from anions to cations, so they compare only between sites with like neighbours, and to about 0.03 electron. A positive imbalance makes Vzz more positive, but uneven p orbitals, which aren't counted, often outweigh it.", "The isomer shift is against Ir metal, from the density at the nucleus by a straight line that is fitted to the measured shifts of 7 sites. So few sites make the known error itself unsure, and five of them are complex ions, which we calculated in salts of our own choice.", "The remaining notes are on the crystal's structure and ground state.", "The magnetic order is undecided, since a rougher run with opposed spins, which are slight within the atomic spheres, ended near or below parallel spins and wasn't followed up. DFT often gives a metal weak moments that the real one lacks, so this one's may not be real.", "Spin–orbit coupling takes the ground state's density of states at the Fermi level from 0.46 to 0.64 per eV per atom. So large a change may come from a sharp peak, and is then unreliable."]}, "run_times": {"this_property": ["r²SCAN+rVV10 single point with electric field gradients (18 atoms, 432 k-points, spin-polarised): 6.9 min on 16 vCPUs (Intel Xeon).", "r²SCAN+rVV10 single point with electric field gradients on a coarser k-mesh as a check (18 atoms, 200 k-points, spin-polarised): 1.8 min on 16 vCPUs (Intel Xeon).", "r²SCAN+rVV10 single point (18 atoms, 200 k-points, spin-polarised): 1.7 min on 16 vCPUs (AMD EPYC).", "Together these used 2.8 vCPU-hours."]}}